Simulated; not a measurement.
{"formula": "CoNi2Ir", "space_group": "Pmm2", "property": "optical response and colour of a metal", "method": {"name": "r²SCAN", "program": "dft", "known_error": "In our tests on 21 metals, its reflectance near 633 nm missed the measured one by 4 percentage points in the median, but by 19 to 28 in copper, TiN and AuAl₂, and in an earlier test by 38 in VN."}, "notes": ["The spectrum is that of independent particles, without local fields or spin–orbit coupling. The free electrons' damping isn't calculated, but taken as 0.1 eV. The transitions between bands are smeared by 0.1 eV, and their lifetimes, which would smooth peaks and dips, are left out.", "A reflectance is a flat surface's at normal incidence, and the colour is that of its mirror reflection in daylight. They and ε are means over polarisations. The film is free-standing and has that mean ε, and the sunlight is AM1.5G. The sphere is far smaller than the wavelength, and a value for a range is a mean over photon energy.", "These are the figures of the magnetic order that is given, and can change much with that order. The plasma energy and colour can be far off if the moments are false.", "The lowest plasmon is taken as the first energy at which ε₁ rises through zero with an ε₂ under 2, or under 5 if that zero is sharp. The strongest peak of energy loss can lie far higher. Over 8 eV ε₁ often grazes zero, so the plasmon can be many eV wide, and another zero could have counted. Its energy hasn't been tested against measurement.", "The remaining notes are on the crystal's structure and ground state.", "r²SCAN puts the magnetic metals Cr, Fe and Co too low in energy beside many of their compounds, so one that has been made can seem unstable, most of all where that element is among its competing phases.", "The magnetic orders were compared without spin–orbit coupling, which is strong on Ir, and can change which is lowest.", "r²SCAN can give a metal moments that are too large, or that the real one lacks, and can choose the wrong order."], "values": {"unscreened_plasma_energy_of_free_electrons_eV": 5.28, "least_unscreened_plasma_energy_over_polarisations_eV": 4.64, "polarisation_of_plasmon_and_onset": "along a", "lowest_plasmon_eV": 22.34, "interband_onset_eV": null, "reflectance_percent": {"450 nm": 67, "550 nm": 70, "633 nm": 69, "650 nm": 69}, "permittivity_at_633_nm": {"ε1": -13, "ε2": 38}, "interband_ε2": {"0.5 eV": 82, "0.75 eV": 53, "1 eV": 51, "1.25 eV": 48, "1.5 eV": 48, "2 eV": 37, "3 eV": 16, "5 eV": 5.4}, "plasmonic_quality_−ε1/ε2_at_633_nm": 0.33, "colour_CIELAB": {"L*": 87, "a*": -1, "b*": 2, "C*": 2}, "sunlight_absorbed_by_an_opaque_piece_percent": 30, "daylight_through_a_10_nm_film_percent": 12, "width_of_hyperbolic_range_eV": 0.0, "absorption_of_a_small_sphere_in_water_um2_per_um3": {"400 to 700 nm": 9.9, "700 to 1350 nm": 3.0}, "mean_interband_ε2_from_800_to_2500_nm": 53}, "structure": {"cell": {"a": 2.586, "b": 4.123, "c": 4.417}, "sites": [["Co", "1a", 0, 0, 0], ["Ni", "1c", 0.5, 0, 0.486], ["Ni", "1d", 0.5, 0.5, 0.1698], ["Ir", "1b", 0, 0.5, 0.6684]], "relaxed_in": "r²SCAN", "starting_structure": "a calculated one from the Alexandria database"}, "ground_state": {"method": "r²SCAN", "program": "dft", "energy_above_hull_meV_per_atom": 40, "magnetic_order": "ferromagnetic"}, "notes_on_the_results": {"notes": ["The free electrons' plasma energy is 5.28 eV (6.0 along a, 4.6 along b and 5.1 along c). The plasmon is given for light polarised along a, where the crystal conducts best. That polarisation's ε₁ first rises through zero at 10.49 eV, but with an ε₂ of 2.7 that is too damped to count as a plasmon. With such a loss a zero counts only if its width is under a fifth of its energy, and this one's width is 6.28 eV. The lowest zero that is sharp, or has little loss, is the plasmon at 22.34 eV.", "For light polarised along a, the ε₂ of the transitions between bands is already over 1 at 0.3 eV, the lowest energy that is looked at, so no onset is given. A clear window, in which it stays under 1 just above the plasmon, is looked for only where the plasmon lies under 5 eV.", "At 633 nm, depending on the polarisation, it reflects 67% along a, 71% along b and 71% along c, a contrast of 3 points by the unrounded values.", "The absorption of a small sphere of it in water has no strong, clear peak between 0.5 and 5 eV, but rises to 97 μm² per μm³ by 5 eV. The sphere's plasmon needs ε₁ near −3.5 and a small ε₂.", "From 1.19 eV to 1.49 eV, ε₁ is negative for one polarisation and positive for another. But to count as hyperbolic it has to be larger in size than ε₂ in both, and no such range is 0.05 eV wide. Within that stretch it comes nearest at 1.40 eV, where ε is −11 + 50i along a, −0.60 + 56i along b and 1.9 + 44i along c."]}, "run_times": {"this_property": ["r²SCAN single point with independent-particle optics (4 atoms, 4,356 k-points, 2,178-point k-mesh for the optics, 75 bands, k·p interpolation between the k-points, spin-polarised): 93 s on 16 vCPUs (Intel Xeon)."]}}